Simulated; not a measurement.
{"formula": "CaPdSi", "space_group": "P2_13", "property": "band gap", "method": {"name": "HSE06, without phonons or spin–orbit coupling", "program": "dft", "known_error": "In our tests HSE06 closed several narrow gaps, of up to 0.3 eV, and an optical one of 0.75 eV. A zero can also be false where the real crystal has a lower symmetry."}, "caution": "The crystal's structure or ground state is in some doubt; see the notes after the results.", "structure": {"cell": {"a": 6.351}, "sites": [["Ca", "4a", 0.1228, 0.1228, 0.1228], ["Pd", "4a", 0.4164, 0.4164, 0.4164], ["Si", "4a", 0.8283, 0.8283, 0.8283]], "relaxed_in": "r²SCAN", "starting_structure": "a calculated one from the Alexandria database"}, "values": {"band_gap_eV": 0.0}, "ground_state": {"method": "r²SCAN", "program": "dft", "energy_above_hull_meV_per_atom": 44, "band_gap_eV": 0.0, "magnetic_order": "none"}, "notes_on_the_results": {"notes": ["The remaining notes are on the crystal's structure and ground state.", "Another structure of this formula, one from the Materials Project in space group P2_1/c, lies 37 meV per atom below the crystal."]}, "run_times": {"this_property": ["HSE06 single point with band energies (12 atoms, 54 k-points, bands at 1 k-point): 19 s on 16 vCPUs (Intel Xeon)."]}}